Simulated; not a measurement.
{"formula": "BaTiSe3", "space_group": "C222_1", "property": "electric field gradients and quadrupole couplings", "method": {"name": "r²SCAN+rVV10", "program": "dft", "known_error": "In our tests on 74 crystals, 83 quadrupole couplings of various elements lay typically 10% from the measured ones, and within 25% four times in five, though small ones can be far off."}, "notes": ["The gradients are for atoms at rest. Vzz is the tensor's principal value of largest size. A coupling is the size of eQVzz/h, for the isotope's tabulated quadrupole moment Q (Stone, IAEA, INDC(NDS)-0833, 2021). A site's number counts its element's sites in the structure's order."], "caution": "Some of these results are doubtful; see the notes after them.", "structure": {"cell": {"a": 7.054, "b": 12.184, "c": 6.006}, "sites": [["Ba", "4b", 0, 0.1708, 0.25], ["Ti", "4a", 0.5442, 0, 0], ["Se", "4b", 0, 0.6671, 0.25], ["Se", "8c", 0.2441, 0.0839, 0.7658]], "relaxed_in": "r²SCAN+rVV10", "starting_structure": "a calculated one from the Open Quantum Materials Database"}, "values": {"sites": {"Ba": {"Vzz_1e21_V_per_m2": 4.25, "asymmetry": 0.13, "isotope": "137Ba", "quadrupole_coupling_size_MHz": 24.3, "highest_NQR_line_MHz": 12.2}, "Ti": {"Vzz_1e21_V_per_m2": -2.71, "asymmetry": 0.38, "Vzz_axis": "at 46° to its shortest bond (to Se)", "isotope": "49Ti", "quadrupole_coupling_size_MHz": 16.2, "highest_NQR_line_MHz": 3.41}, "Se1": {"Vzz_1e21_V_per_m2": -7.26, "asymmetry": 0.14}, "Se2": {"Vzz_1e21_V_per_m2": 9.31, "asymmetry": 0.18}}}, "ground_state": {"method": "r²SCAN+rVV10", "program": "dft", "energy_above_hull_meV_per_atom": 0, "magnetic_order": "none"}, "notes_on_the_results": {"notes": ["At Ba, Se1 and Se2, a coarser mesh of k-points may change the gradient by up to a quarter, or by 0.04 × 10²¹ V/m² where it is small.", "The remaining notes are on the crystal's structure and ground state.", "The ground state's bands, in r²SCAN+rVV10, touch or overlap only slightly, and that functional can close a real gap."]}, "run_times": {"this_property": ["r²SCAN+rVV10 single point with electric field gradients, 2 runs (10 atoms): 35 s (1,536 k-points) and 53 s (720 k-points) on 16 vCPUs."]}}